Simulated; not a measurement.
{"formula": "K2Bi2PaS6", "space_group": "C2/m", "property": "effective masses", "method": {"name": "r²SCAN+rVV10 without spin–orbit coupling or phonons, as the bare bands' conductivity masses, averaged over each edge's carriers at 300 K", "program": "The DFT code and BoltzTraP2 26.3.1", "known_error": "We have no test on magnets or on bands as narrow as its holes', whose masses depend strongly on the functional, and whose real carriers often hop as small polarons."}, "notes": ["A carrier's mass is the harmonic mean over directions.", "The distance to the next band is the least at one k-point, among the states within 0.1 eV of the edge.", "A density-of-states mass is that of one band with both spins which would hold as many carriers.", "The moments are held in their order, which a real crystal may have lost at 300 K. Another order, even of nearly the same energy, can halve or double a heavy mass.", "Values are capped at 50 mₑ. A heavier mass is only rough, and the interpolation's noise can make it far too light.", "In reality an actinide's 5f bands are much changed by spin–orbit coupling and by correlation, which are left out, so the figures for any edge that is made of them are only a rough guide.", "Coordinates of k are in the reciprocal axes of the conventional cell.", "The remaining notes are on the crystal's structure and ground state.", "Few compounds of Pa have been made, so a missing competing phase is likelier than usual.", "A partly filled 5f shell has several states in r²SCAN, and a calculation can end in one that is up to 0.1 eV per atom above the lowest, with another gap and another ranking of the magnetic orders.", "r²SCAN puts the filled 5f levels of protactinium too high and the empty ones too low, so the real gap may be much wider than r²SCAN's.", "The ground state's two gaps alone don't show whether spin–orbit coupling has inverted the bands.", "With spin–orbit coupling a gap in r²SCAN+rVV10 is usually too narrow, unless the bands are inverted, so it needn't be nearer the real one than the gap without.", "r²SCAN+rVV10 can choose the wrong magnetic order, or give one to a crystal that really has none."], "caution": "Some of these results are doubtful; see the notes after them.", "values": {"electron_mass_mₑ": 1.3, "electron_masses_by_direction_mₑ": {"along a": 0.72, "along b": 1.2, "normal to the ab plane": 50}, "electron_density_of_states_mass_mₑ": 2.5, "effective_density_of_conduction_states_at_300_K_per_cm3": 9.7e+19, "conduction_bottom_at": "Γ", "distance_to_the_next_conduction_band_of_its_spin_eV": 0.09, "distance_to_the_conduction_bottom_of_the_other_spin_eV": 0.03, "hole_mass_mₑ": "over 50", "hole_masses_by_direction_mₑ": {"along b": "over 50", "at 6° from a": "over 50", "at 6° from the normal to the ab plane": "over 50"}, "hole_density_of_states_mass_mₑ": 18, "effective_density_of_valence_states_at_300_K_per_cm3": 1.8e+21, "valence_top_at": "zone-boundary point k = (0, 1, 0)", "distance_to_the_next_valence_band_of_its_spin_eV": 1.77, "distance_to_the_valence_top_of_the_other_spin_eV": 1.83}, "structure": {"cell": {"a": 7.072, "b": 12.213, "c": 7.79, "beta": 108.18}, "sites": [["K", "4g", 0, 0.1704, 0], ["Bi", "4h", 0, 0.3327, 0.5], ["Pa", "2c", 0, 0, 0.5], ["S", "4i", 0.2503, 0, 0.2941], ["S", "8j", 0.232, 0.1638, 0.7055]], "relaxed_in": "r²SCAN+rVV10", "starting_structure": "a calculated one from the Alexandria database"}, "ground_state": {"method": "r²SCAN+rVV10", "program": "dft", "energy_above_hull_meV_per_atom": 36, "magnetic_order": "ferromagnetic", "kind_of_order_is_decided_in_this_method": false}, "notes_on_the_results": {"notes": ["Spin–orbit coupling, which is left out, takes much of r²SCAN+rVV10's gap, so the real masses may be far from these, and even several times lighter.", "Holes, whose edge lies at the zone-boundary point k = (0, 1, 0): 110 mₑ along b, 160 at 6° from a and 520 at 6° from the normal to the ab plane, with a harmonic mean of 170. Their density-of-states mass, that of one band with both spins which would hold as many carriers as all their valleys do, is 17.5 mₑ. At the edge's own wavevector, the next band of its spin lies 2.00 eV lower. Among the states within 0.1 eV of the edge, that vertical distance falls to about 1.77 eV. The other spin's edge lies about 1.83 eV lower.", "The gap of these bands, 0.79 eV, is well under HSE06's, 2.05, so their edges may be other states than the real ones, or have other shapes.", "The remaining notes are on the crystal's structure and ground state.", "The ground state's moments on protactinium are the spins alone, without the orbital moments that spin–orbit coupling brings. The real moments on protactinium, and their order, may be quite different, or they may vanish.", "The magnetic order is undecided, since the lowest states are too close to rank with confidence. The spins lie 7.1 Å or more apart and hardly couple, so they would be paramagnetic at all but the lowest temperatures."]}, "run_times": {"this_property": ["r²SCAN+rVV10 single point with band energies, 5 runs (11 atoms, 162 k-points, spin-polarised): from 15 s (bands at 262 k-points) to 67 s (bands at 320 k-points) on 16 vCPUs, summing to 2.5 min.", "BoltzTraP2, band interpolation and Boltzmann transport (11 atoms, 7 bands, 570 irreducible k-points): 6 s on 4 vCPUs (AMD EPYC).", "Together these used 41 vCPU-minutes."]}}